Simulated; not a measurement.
{"formula": "CeMoF6", "space_group": "P312", "property": "orbital make-up of the electronic states", "method": {"name": "r²SCAN+U (U = 1 eV on Ce and 2.7 eV on Mo), with Löwdin's projections of the states", "program": "dft", "known_error": "We haven't tested it with a U on an f shell, and without a U another choice of orbitals often changes a share by 10 to 60% of itself, and typically moves a centre by 0.1 eV, or by 0.3 for an early metal's d and 0.7 for a metal's p."}, "notes": ["The DFT code projects the states on free atoms' orbitals, made orthogonal by Löwdin's method, and our own script averages over energy, so counts and shares are approximate.", "A shell's centre is the mean energy of the middle 80% of its filled states, over all its element's atoms, and its marks are the means around their 10% and 90% points. Its count includes its share of the bonds, so a formally empty shell has one too.", "What a shell has below the lowest energy that is counted, as in the 2s bands of N, O and F, is left out, so its count can be short.", "Energies are from the valence-band top, and states are counted down to −12 eV. A shell may have gaps between its marks, so its centre is a mean and needn't be a level. Weight in a distant band can pull a mark far out, and the centre too.", "The U lowers the filled states of the shell that it acts on and raises the empty ones, so these figures depend on its size.", "The shares of the highest filled and the lowest empty state are means over any states that are degenerate with them. Those within 0.3 eV can differ, since a flatter band nearby can outweigh that state.", "The rest of the states lies in shells that aren't named, such as most elements' outer s, or in no orbital, as between the atoms. Most metals' empty p shells aren't projected on, so their neighbours' counts and shares take in part of that weight.", "The d shell of Ce is wide enough to take in part of the neighbours' states, so its weight in the filled states can be too high.", "These states are calculated without spin–orbit coupling, which would split Ce 4f.", "The remaining notes are on the crystal's structure and ground state.", "The gap in r²SCAN+U may be too narrow, but a U on Mo or W can also open a gap in a crystal that is really a metal.", "r²SCAN+U can choose the wrong magnetic order, or give one to a crystal that really has none."], "caution": "The crystal's structure or ground state is in some doubt; see the notes after the results.", "values": {"filled_shells": {"Ce 5d": {"electrons_per_atom": 0.9, "centre_eV": -6.2, "lower_mark_eV": -7.2, "upper_mark_eV": -4.4}, "Ce 4f": {"electrons_per_atom": 1.2, "centre_eV": -0.31, "lower_mark_eV": -4.5, "upper_mark_eV": 0.0}, "Mo 4d": {"electrons_per_atom": 3.8, "centre_eV": -3.68, "lower_mark_eV": -7.0, "upper_mark_eV": -1.4}, "F 2p": {"electrons_per_atom": 5.5, "centre_eV": -5.57, "lower_mark_eV": -6.9, "upper_mark_eV": -4.7}}, "shares_within_0.3_eV_of_the_valence_band_top_percent": {"Ce 4f": 100}, "shares_within_0.3_eV_of_the_conduction_band_bottom_percent": {"Ce 4f": 95, "F 2p": 2, "Mo 4d": 1, "the rest": 1}, "shares_of_the_highest_filled_state_percent": {"Ce 4f": 100}, "shares_of_the_lowest_empty_state_percent": {"Ce 4f": 94, "Mo 4d": 3, "F 2p": 1, "the rest": 1}, "other_spins_edge_below_the_valence_band_top_eV": 4.56, "other_spins_edge_above_the_conduction_band_bottom_eV": 0.81, "top_and_bottom_have_opposite_spins": false}, "structure": {"cell": {"a": 5.355, "c": 5.349}, "sites": [["Ce", "1a", 0, 0, 0], ["Mo", "1d", "1/3", "2/3", 0.5], ["F", "6l", 0.0324, 0.358, 0.2638]], "relaxed_in": "r²SCAN+U (U = 1 eV on Ce and 2.7 eV on Mo)", "starting_structure": "a calculated one from the Alexandria database"}, "ground_state": {"method": "r²SCAN+U", "program": "dft", "energy_above_hull_meV_per_atom": 80, "magnetic_order": "ferromagnetic"}, "notes_on_the_results": {"notes": ["The remaining notes are on the crystal's structure and ground state.", "The crystal's relaxation moved far from the starting structure.", "The crystal's relaxation began in space group C2 with 8 atoms in the primitive cell, and ended within 0.03 Å of the higher symmetry of space group P312.", "The electrons with a U may settle in several states, and this is the lowest that a search found in this cell."]}, "run_times": {"this_property": ["r²SCAN+U single point with density of states (8 atoms, 300 k-points, 10,571-point k-mesh for the density of states, spin-polarised): 5.2 min on 16 vCPUs (Intel Xeon)."]}}